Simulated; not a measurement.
{"formula": "Rb2B4O7", "space_group": "P-1", "property": "electric field gradients and quadrupole couplings", "method": {"name": "r²SCAN", "program": "dft", "known_error": "In our tests on 74 crystals, 83 quadrupole couplings of various elements lay typically 10% from the measured ones, and within 25% four times in five, though small ones can be far off."}, "notes": ["The gradients are for atoms at rest. Vzz is the tensor's principal value of largest size. A coupling is the size of eQVzz/h, for the isotope's tabulated quadrupole moment Q (Stone, IAEA, INDC(NDS)-0833, 2021). A site's number counts its element's sites in the structure's order.", "The remaining notes are on the crystal's structure and ground state.", "The gap in r²SCAN is typically 20 to 30% too narrow, by our tests."], "caution": "Some of these results are doubtful; see the notes after them.", "structure": {"cell": {"a": 6.656, "b": 9.861, "c": 10.642, "alpha": 89.27, "beta": 76.62, "gamma": 78.69}, "sites": [["Rb", "2i", 0.1383, 0.124, 0.0501], ["Rb", "2i", 0.1682, 0.5201, 0.125], ["Rb", "2i", 0.259, 0.6205, 0.5079], ["Rb", "2i", 0.2624, 0.9906, 0.406], ["B", "2i", 0.0624, 0.1616, 0.7403], ["B", "2i", 0.1978, 0.2906, 0.5521], ["B", "2i", 0.2967, 0.9136, 0.7351], ["B", "2i", 0.3361, 0.3104, 0.7495], ["B", "2i", 0.3528, 0.793, 0.1474], ["B", "2i", 0.3709, 0.5588, 0.8025], ["B", "2i", 0.4052, 0.2919, 0.3202], ["B", "2i", 0.4318, 0.7743, 0.8987], ["O", "2i", 0.0328, 0.2346, 0.6203], ["O", "2i", 0.1401, 0.8441, 0.1687], ["O", "2i", 0.1644, 0.0165, 0.6902], ["O", "2i", 0.1865, 0.2268, 0.8054], ["O", "2i", 0.2101, 0.3064, 0.4218], ["O", "2i", 0.2756, 0.4471, 0.8214], ["O", "2i", 0.2973, 0.9017, 0.8632], ["O", "2i", 0.3152, 0.6579, 0.9004], ["O", "2i", 0.3375, 0.333, 0.6102], ["O", "2i", 0.3689, 0.2547, 0.1982], ["O", "2i", 0.43, 0.8191, 0.643], ["O", "2i", 0.4417, 0.7522, 0.2494], ["O", "2i", 0.4764, 0.7875, 0.0247], ["O", "2i", 0.4827, 0.4255, 0.3087]], "relaxed_in": "r²SCAN", "starting_structure": "a calculated one from the Materials Project"}, "values": {"sites": {"Rb1": {"Vzz_1e21_V_per_m2": -4.45, "asymmetry": 0.96, "isotope": "87Rb", "quadrupole_coupling_size_MHz": 14.4, "highest_NQR_line_MHz": 8.22}, "Rb2": {"Vzz_1e21_V_per_m2": 6.02, "asymmetry": 0.87, "isotope": "87Rb", "quadrupole_coupling_size_MHz": 19.4, "highest_NQR_line_MHz": 10.9}, "Rb3": {"Vzz_1e21_V_per_m2": -4.27, "asymmetry": 0.7, "isotope": "87Rb", "quadrupole_coupling_size_MHz": 13.8, "highest_NQR_line_MHz": 7.44}, "Rb4": {"Vzz_1e21_V_per_m2": -6.38, "asymmetry": 0.43, "isotope": "87Rb", "quadrupole_coupling_size_MHz": 20.6, "highest_NQR_line_MHz": 10.6}, "B1": {"Vzz_1e21_V_per_m2": -0.53, "asymmetry": 0.13, "Vzz_axis": "at 12° to its shortest bond (to O)", "isotope": "11B", "quadrupole_coupling_size_MHz": 0.517, "highest_NQR_line_MHz": 0.259}, "B2": {"Vzz_1e21_V_per_m2": 2.58, "asymmetry": 0.03, "Vzz_axis": "at 88° to its shortest bond (to O)", "isotope": "11B", "quadrupole_coupling_size_MHz": 2.53, "highest_NQR_line_MHz": 1.26}, "B3": {"Vzz_1e21_V_per_m2": 2.51, "asymmetry": 0.09, "Vzz_axis": "at 88° to its shortest bond (to O)", "isotope": "11B", "quadrupole_coupling_size_MHz": 2.46, "highest_NQR_line_MHz": 1.23}, "B4": {"Vzz_1e21_V_per_m2": -0.55, "asymmetry": 0.5, "Vzz_axis": "at 18° to its shortest bond (to O)", "isotope": "11B", "quadrupole_coupling_size_MHz": 0.544, "highest_NQR_line_MHz": 0.283}, "B5": {"Vzz_1e21_V_per_m2": 2.41, "asymmetry": 0.09, "Vzz_axis": "at 88° to its shortest bond (to O)", "isotope": "11B", "quadrupole_coupling_size_MHz": 2.36, "highest_NQR_line_MHz": 1.18}, "B6": {"Vzz_1e21_V_per_m2": 2.49, "asymmetry": 0.13, "Vzz_axis": "at 89° to its shortest bond (to O)", "isotope": "11B", "quadrupole_coupling_size_MHz": 2.44, "highest_NQR_line_MHz": 1.22}, "B7": {"Vzz_1e21_V_per_m2": -0.54, "asymmetry": 0.29, "Vzz_axis": "at 13° to its shortest bond (to O)", "isotope": "11B", "quadrupole_coupling_size_MHz": 0.528, "highest_NQR_line_MHz": 0.268}, "B8": {"Vzz_1e21_V_per_m2": -0.41, "asymmetry": 0.62, "Vzz_axis": "at 44° to its shortest bond (to O)", "isotope": "11B", "quadrupole_coupling_size_MHz": 0.4, "highest_NQR_line_MHz": 0.213}, "O1": {"Vzz_1e21_V_per_m2": 7.88, "asymmetry": 0.5, "isotope": "17O", "quadrupole_coupling_size_MHz": 4.88, "highest_NQR_line_MHz": 1.4}, "O2": {"Vzz_1e21_V_per_m2": 10.2, "asymmetry": 0.49, "isotope": "17O", "quadrupole_coupling_size_MHz": 6.33, "highest_NQR_line_MHz": 1.82}, "O3": {"Vzz_1e21_V_per_m2": 8.85, "asymmetry": 0.54, "isotope": "17O", "quadrupole_coupling_size_MHz": 5.48, "highest_NQR_line_MHz": 1.56}, "O4": {"Vzz_1e21_V_per_m2": 10.5, "asymmetry": 0.38, "isotope": "17O", "quadrupole_coupling_size_MHz": 6.51, "highest_NQR_line_MHz": 1.9}, "O5": {"Vzz_1e21_V_per_m2": 9.12, "asymmetry": 0.56, "isotope": "17O", "quadrupole_coupling_size_MHz": 5.65, "highest_NQR_line_MHz": 1.61}, "O6": {"Vzz_1e21_V_per_m2": 8.85, "asymmetry": 0.29, "isotope": "17O", "quadrupole_coupling_size_MHz": 5.48, "highest_NQR_line_MHz": 1.62}, "O7": {"Vzz_1e21_V_per_m2": 8.02, "asymmetry": 0.16, "isotope": "17O", "quadrupole_coupling_size_MHz": 4.97, "highest_NQR_line_MHz": 1.48}, "O8": {"Vzz_1e21_V_per_m2": 7.89, "asymmetry": 0.28, "isotope": "17O", "quadrupole_coupling_size_MHz": 4.88, "highest_NQR_line_MHz": 1.44}, "O9": {"Vzz_1e21_V_per_m2": 8.04, "asymmetry": 0.3, "isotope": "17O", "quadrupole_coupling_size_MHz": 4.98, "highest_NQR_line_MHz": 1.47}, "O10": {"Vzz_1e21_V_per_m2": -8.07, "asymmetry": 0.94, "isotope": "17O", "quadrupole_coupling_size_MHz": 5.0, "highest_NQR_line_MHz": 1.34}, "O11": {"Vzz_1e21_V_per_m2": 7.93, "asymmetry": 0.08, "isotope": "17O", "quadrupole_coupling_size_MHz": 4.91, "highest_NQR_line_MHz": 1.47}, "O12": {"Vzz_1e21_V_per_m2": 9.22, "asymmetry": 0.25, "isotope": "17O", "quadrupole_coupling_size_MHz": 5.71, "highest_NQR_line_MHz": 1.69}, "O13": {"Vzz_1e21_V_per_m2": 9.8, "asymmetry": 0.41, "isotope": "17O", "quadrupole_coupling_size_MHz": 6.06, "highest_NQR_line_MHz": 1.76}, "O14": {"Vzz_1e21_V_per_m2": 8.08, "asymmetry": 0.16, "isotope": "17O", "quadrupole_coupling_size_MHz": 5.0, "highest_NQR_line_MHz": 1.49}}}, "ground_state": {"method": "r²SCAN", "program": "dft", "energy_above_hull_meV_per_atom": 0, "magnetic_order": "none"}, "notes_on_the_results": {"notes": ["By Löwdin's projections, B2's p orbital along the axis of Vzz holds 0.55 electrons, and the two across it 0.63 each on average; B3's p orbital along the axis of Vzz holds 0.56 electrons, and the two across it 0.62 each on average; B6's p orbital along the axis of Vzz holds 0.57 electrons, and the two across it 0.62 each on average. These counts move charge from anions to cations, so they compare only between sites with like neighbours, and to about 0.03 electron. In our tests an imbalance of under 0.2 electron followed the gradient poorly.", "Where the asymmetry is near 1, Vzz's sign and axis say little."]}, "run_times": {"this_property": ["r²SCAN single point with electric field gradients (52 atoms, 72 k-points): 38 s on 16 vCPUs (AMD EPYC).", "r²SCAN single point (52 atoms, 72 k-points): 63 s on 16 vCPUs (AMD EPYC).", "Together these used 27 vCPU-minutes."]}}